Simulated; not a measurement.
{"formula": "Si2ON2", "space_group": "Cmc2_1", "property": "point defect", "of": {"defect": "interstitial N"}, "method": {"name": "HSE06 supercell at one k-point, with the atoms relaxed from where r²SCAN left them after a search in PBEsol, and corrected for its size, with r²SCAN's changes of energy in a larger supercell of 160 atoms", "program": "VASP 6.6.1, with our DFT code for the band gap and the permittivities, and pydefect 0.10.1 for the correction", "known_error": "This sort of defect wasn't checked systematically, but donors' levels deeper than 0.1 eV were 0.3 eV from measured ones on average, and anion vacancies' 0.5 eV; those tests had no larger supercell and no relaxation in the hybrid."}, "notes": ["Charges from +1 to −3 were calculated, in a supercell of 80 atoms whose images lie 10.5 Å apart. There, at one mean-value k-point, away from Γ, VASP relaxed 38 defect structures with PBEsol, and then, with r²SCAN, the best at each charge that the defect held. A relaxation stops, often at its first step in the second functional, once it is predicted to gain under 4 meV more in the first or 8 meV in the second, and that gain is counted. One that runs out of steps may have up to 50 meV left. The size correction (after Kumagai and Oba) uses a static permittivity of 5.3 to 6.4 by axis.", "Each charge's spin was chosen in PBEsol, at a k-point that splits degenerate levels, so a higher one may be the true one. Only its likeliest places were calculated, so a lower one may have been missed. Only the nearest neighbours are listed, so longer bonds may be left out.", "The remaining notes are on the crystal's structure and ground state.", "The gap in r²SCAN is typically 20 to 30% too narrow, by our tests."], "caution": "Some of these results are doubtful; see the notes after them.", "values": {"host_band_gap_eV": 6.59, "stable_charges": null, "transition_levels": [{"charges": "+1/0", "above_valence_band_eV": 0.99, "below_conduction_band_eV": 5.6}, {"charges": "0/-1", "above_valence_band_eV": 3.29, "below_conduction_band_eV": 3.3}, {"charges": "-1/-3", "above_valence_band_eV": 4.47, "below_conduction_band_eV": 2.12}], "capture_of_a_carrier": {"charge_before": 0, "captures": "electron", "zero_phonon_line_eV": 3.3, "relaxation_energy_eV": 1.75, "mean_phonon_energy_meV": null, "huang_rhys_factor": null, "classical_barrier_to_nonradiative_capture_eV": null, "emission_peak_if_radiative_eV": 1.54, "emission_width_at_300_K_eV": 0.99}}, "structure": {"cell": {"a": 8.885, "b": 5.501, "c": 4.856}, "sites": [["Si", "8b", 0.1768, 0.1506, 0], ["O", "4a", 0, 0.2108, 0.0513], ["N", "8b", 0.2183, 0.1241, 0.6552]], "relaxed_in": "r²SCAN", "starting_structure": "a measured one from the Crystallography Open Database"}, "ground_state": {"method": "r²SCAN", "program": "our DFT code", "energy_above_hull_meV_per_atom": 0, "magnetic_order": "none"}, "notes_on_the_results": {"notes": ["VASP then relaxed the perfect cell and five of the defect's structures in HSE06, on the same lattice. The perfect cell's atoms moved by up to 0.03 Å, which gained 0.02 eV, and the defect's structures were given the same moves beforehand. The valence-band top is the perfect cell's highest level, moved by r²SCAN's step from its k-point to the true top. The gap of 6.59 eV is HSE06's by our DFT code on r²SCAN's structure, less the 0.02 eV by which relaxing narrowed it at the cell's k-point.", "The study in r²SCAN has these doubts. A separate search, for the crystal's doping limits, found this defect lower in the first supercell, with a formation energy at the valence-band top of 4.13 eV at a charge of +3 and 4.32 eV at +2. So which charges are stable isn't settled, nor is any level or energy that this undercuts. The hybrid started only from its structures, so a level beside a charge of +3 and +2 isn't settled here either.", "With r²SCAN, VASP also relaxed the states that are stable or nearly so in a larger supercell, of 160 atoms whose images lie 13.2 Å apart, and corrected them likewise. That changed their energies by −0.02 eV at +1, −0.01 eV at 0, +0.02 eV at −1, +0.05 eV at −2 and +0.10 eV at −3. HSE06 wasn't run in that cell, and its energies at those charges are given the same changes.", "As the Fermi level rises through the gap, the defect's charge seems to go from +1 to 0, then −1, then −3. (+1/0) lies 0.99 eV above the valence-band top and 5.60 eV below the conduction-band bottom. (0/−1) lies 3.29 eV above the valence-band top and 3.30 eV below the conduction-band bottom. (−1/−3) lies 4.47 eV above the valence-band top and 2.12 eV below the conduction-band bottom. It takes more than one electron at once (negative U), and there the charge −2 lies 0.23 eV higher.", "Counting from the valence-band top, the study from r²SCAN's energies, in HSE06's gap of 6.61 eV on r²SCAN's structure, has (+1/0) at 1.01 eV; (0/−1) at 3.35 eV; (−1/−3) at 4.46 eV.", "At a charge of −3, it has 4 Si at 1.82 to 1.98 Å, and one O atom has moved 1.0 Å away from it. At a charge of −1, it has 1 O at 1.46 Å and 2 Si at 1.68 Å, and one O atom has moved 1.5 Å away from it. At a charge of 0, with one unpaired electron and 95% of the atoms' spin on one O and one N, it has 1 O at 1.31 Å, and one O atom has moved 1.6 Å away from it. At a charge of +1, it has 1 N at 1.24 Å, and one O atom has moved 0.7 Å away from it.", "The defect's own relaxation in HSE06 gained 0.05 eV at +1, 0.01 eV at 0, 0.02 eV at −1, 0.02 eV at −2 and 0.01 eV at −3.", "At a charge of 0 the defect can capture an electron from the conduction-band bottom, which frees 3.30 eV. The atoms then rearrange, by 20.8 amu^½ Å in mass-weighted distance, and give 1.75 eV to phonons, so the emission peaks at 1.54 eV. Of that relaxation, 0.36 eV is the correction for the cell's size, mostly for the ions' polarisation beyond it. The motion and its forces are only those within the cell. An atom moves by 1.5 Å or more, so that distance is too long if a like site lies nearer. By the forces that set off that motion, the phonons' mean energy is 97 meV, and so the Huang–Rhys factor is 18. That makes the band 0.97 eV wide at half its height in the cold, and 0.99 eV at 300 K. The two states' parabolas cross 0.34 eV up, which is the classical barrier to capture without light. Any error in HSE06's gap passes into these energies. One pair of parabolas doesn't describe so long a move, so the phonons' energy, the Huang–Rhys factor and the barrier can't be trusted. In our one test, HSE06 put the emission of C in GaN 0.6 eV too low.", "HSE06 often makes so wide a gap too narrow, by a few tenths of an eV or, in the widest, by over 2 eV, so levels may lie further from one edge or both than is given, and one just inside the true gap may be missed."]}, "run_times": {"this_property": ["Our DFT code, r²SCAN single point (10 atoms, 72 k-points): 4 s on 4 vCPUs (AMD EPYC).", "Our DFT code, HSE06 single point with band energies (10 atoms, 60 k-points, bands at 2 k-points): 28 s on 16 vCPUs (AMD EPYC).", "Our DFT code, r²SCAN single point with band energies (10 atoms, 180 k-points, bands at 4 k-points): 5 s on 4 vCPUs (AMD EPYC).", "Our DFT code, r²SCAN DFPT Γ-point phonons, permittivity and Born charges with their ground state (10 atoms, 72 k-points, further k-points of its own for the field's response): 14 s on 16 vCPUs (AMD EPYC).", "pydefect, finite-size charge corrections, 49 runs: 2 to 3 s each on 4 vCPUs, summing to 1.7 min.", "Its runs, timed or not, include those on the perfect crystal, and the semilocal search for the defect's structures."]}}